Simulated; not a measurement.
{"formula": "C4H4O5N", "space_group": "P-1", "property": "band gap", "method": {"name": "HSE06, without phonons or spin–orbit coupling, but for the values that name the coupling", "program": "dft", "known_error": "In our tests on crystals of molecules or rare-gas atoms, HSE06's gap was 2 to 4.6 eV narrower than our G₀W₀'s and 3.8 narrower than one measured band gap, though 0.3 above one edge of absorption."}, "notes": ["Coordinates of k are in the reciprocal axes of the conventional cell."], "values": {"band_gap_eV": 4.08, "gap_type": "indirect, but nearly direct", "valence_top_at": "zone-boundary point k = (0, 0, 0.5)", "conduction_bottom_at": "Γ", "least_direct_gap_eV": 4.1, "least_direct_gap_at": "zone-boundary point k = (0, 0, 0.5)", "band_gap_with_spin_orbit_eV": 4.08}, "structure": {"cell": {"a": 5.326, "b": 6.25, "c": 8.6, "alpha": 97.36, "beta": 107.52, "gamma": 106.1}, "sites": [["C", "2i", 0.0212, 0.3128, 0.4186], ["C", "2i", 0.038, 0.0983, 0.3288], ["C", "2i", 0.1761, 0.5901, 0.6588], ["C", "2i", 0.3515, 0.6684, 0.843], ["H", "2i", 0.2745, 0.8978, 0.3407], ["H", "2i", 0.2818, 0.6728, 0.1575], ["H", "2i", 0.2821, 0.1698, 0.0029], ["H", "2i", 0.5041, 0.7032, 0.3348], ["O", "2i", 0.149, 0.012, 0.8042], ["O", "2i", 0.2543, 0.0486, 0.407], ["O", "2i", 0.246, 0.614, 0.9453], ["O", "2i", 0.3155, 0.7053, 0.2776], ["O", "2i", 0.3843, 0.2205, 0.1259], ["N", "2i", 0.1958, 0.4046, 0.5759]], "relaxed_in": "r²SCAN+rVV10", "starting_structure": "a measured one from the Crystallography Open Database"}, "ground_state": {"method": "r²SCAN+rVV10", "program": "dft", "energy_above_hull_meV_per_atom": 157, "band_gap_eV": 2.89, "magnetic_order": "none"}, "notes_on_the_results": {"notes": ["Spin–orbit coupling doesn't change the gap in r²SCAN on this structure, and so is taken not to change HSE06's.", "The remaining notes are on the crystal's structure and ground state.", "Its volume ends 7% smaller than in the measured structure from which it began. The calculation leaves out thermal and zero-point expansion."]}, "run_times": {"this_property": ["HSE06 single point with band energies (28 atoms, 48 k-points, bands at 1 k-point): 18 s on 16 vCPUs (AMD EPYC).", "r²SCAN single point, 2 runs (28 atoms): 5 s (48 k-points) and 11 s (168 k-points) on 16 vCPUs (AMD EPYC).", "r²SCAN single point with band energies, 2 runs (28 atoms, 48 k-points): 9 s (bands at 154 k-points) and 9 s (bands at 52 k-points) on 16 vCPUs (AMD EPYC).", "r²SCAN+SOC single point with band energies (28 atoms, 48 k-points, with a search for the band edges over many further k-points): 14 s on 16 vCPUs (AMD EPYC).", "Together these used 18 vCPU-minutes.", "Of these, the runs added for a study of the band edges with spin–orbit coupling (methods run: r²SCAN, r²SCAN+SOC) used 13 vCPU-minutes.", "A calculation may also rest on runs that weren't added for it."]}}